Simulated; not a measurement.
{"formula": "LaS", "space_group": "Fm-3m", "property": "relaxed structure and ground state", "method": {"name": "r²SCAN+D4", "program": "dft", "in_general": "The crystal is relaxed with density functional theory in a plane-wave PAW code, using r²SCAN+D4, with spin. That is r²SCAN, a meta-GGA functional, with the D4 correction for dispersion forces. DFT starts from a learned potential's guess (PET-MAD or PET-OMat) where that lies near the starting structure, and from the starting structure too where the guess goes far. A few collinear magnetic orders are tried wherever a moment survives, and the relaxation keeps the starting symmetry unless such an order lowers it. All this is at 0 K, for perfectly ordered crystals, without zero-point energy, spin–orbit coupling or a Hubbard U. D4 adds an attraction between pairs of atoms, whose strength goes by their elements, their numbers of neighbours and their estimated charges, and a term for triples. For many elements the pairs' strength can change abruptly with the number of neighbours, which put steps of up to 40 meV per atom in the energies of their measured crystals as we scaled the cells. Such steps turned up with Be, Na, Mg, K, Ca, Cr, Mn, Fe, Co, Ni, Rb, Sr, Tc, Ru, Pd, In, Sn, Cs, Ba, Eu, Re, Os, Tl and Pb, though seldom with some of them. Smaller ones, of up to about 7 meV per atom, also turned up with some of the other elements, most often Mo and W."}, "structure": {"cell": {"a": 5.87}, "sites": [["La", "4a", 0, 0, 0], ["S", "4b", 0.5, 0.5, 0.5]], "relaxed_in": "r²SCAN+D4", "starting_structure": "a measured one from the Crystallography Open Database", "before_relaxation": {"space_group": "Fm-3m", "cell": {"a": 5.854}, "sites": [["La", "4a", 0, 0, 0], ["S", "4b", 0.5, 0.5, 0.5]]}}, "values": {"volume_Å3_per_atom": 25.29, "density_g_per_cm3": 5.61, "formation_energy_eV_per_atom": -2.469, "band_gap_eV": 0.0, "magnetic_order": "none"}, "measured": ["Measured at an unlisted temperature: a = 5.854 Å (High Temperature Science 2, 398, 1970; COD 1539531). The relaxed volume is 0.8% larger."], "notes_on_the_results": {"notes": ["Relaxed LaS: space group Fm-3m, 2 atoms in the primitive cell, 25.29 Å³ per atom, 5.61 g/cm³", "Neighbours: La has 6 S at 2.94 Å [LaS₆ octahedron]. S has 6 La at 2.94 Å.", "Formation energy: −2.469 eV per atom, from double hcp La (space group P6_3/mmc) and orthorhombic S₈ (space group Fddd).", "Magnetism: no moments. No lower state came from starting with parallel spins.", "Band gap (r²SCAN+D4): none, so it is a metal. The density of states at the Fermi level, averaged over about 0.1 eV, is 0.58 per eV per atom."]}, "run_times": {"this_calculation": ["r²SCAN+D4 single point, 4 runs (2 atoms): from 1 s (10×10×10 k-mesh, light settings) to 6 s (6×6×6 k-mesh, spin-polarised) on 4 vCPUs (Intel Xeon), summing to 14 s.", "r²SCAN+D4 relaxation, 2 runs (2 atoms, 4 steps): 5 s (12×12×12 k-mesh) and 9 s (16×16×16 k-mesh) on 4 vCPUs (Intel Xeon).", "r²SCAN+D4 single point with band energies (2 atoms, 1,024 k-points, bands at 145 k-points): 2 s on 4 vCPUs (Intel Xeon).", "Together these used 2.0 vCPU-minutes."]}}